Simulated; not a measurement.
{"formula": "CuGaZrTe3", "space_group": "P2_1/m", "property": "effective masses", "method": {"name": "r²SCAN+rVV10 without spin–orbit coupling or phonons, as the bare bands' conductivity masses, averaged over each edge's carriers at 300 K", "program": "The DFT code and BoltzTraP2 26.3.1", "known_error": "Our tests don't cover masses that fail their checks, or that are from a gap under 0.1 eV."}, "notes": ["The remaining notes are on the crystal's structure and ground state.", "r²SCAN+rVV10 puts Cu's and Ag's filled d levels too high, so such a compound's gap is typically 0.6 to 1.1 eV too narrow, and can close."], "caution": "Some of these results are doubtful; see the notes after them.", "values": {"electron_mass_mₑ": null, "hole_mass_mₑ": null}, "structure": {"cell": {"a": 8.662, "b": 4.022, "c": 9.548, "beta": 106.92}, "sites": [["Cu", "2e", 0.0816, 0.25, 0.0907], ["Ga", "2e", 0.2133, 0.25, 0.7479], ["Zr", "2e", 0.692, 0.25, 0.677], ["Te", "2e", 0.0864, 0.25, 0.3642], ["Te", "2e", 0.5615, 0.25, 0.3479], ["Te", "2e", 0.7605, 0.25, 0.9843]], "relaxed_in": "r²SCAN+rVV10", "starting_structure": "a calculated one from the Alexandria database"}, "ground_state": {"method": "r²SCAN+rVV10", "program": "dft", "energy_above_hull_meV_per_atom": 124, "magnetic_order": "none"}, "notes_on_the_results": {"notes": ["Carrier masses, by BoltzTraP2 on the DFT code's bands in r²SCAN+rVV10 without spin–orbit coupling, whose gap is 0.06 eV. They are averaged over the carriers in all of a band edge's valleys at 300 K, with one relaxation time. Below, k is in the reciprocal axes of the conventional cell. The figures in these notes are only a guide, and aren't given as values.", "Electrons, whose edge lies at a point near k = (0.29, 0, −0.15): 0.28 mₑ along b, 2.58 at 9° from [10−1] and 5.06 at 3° from [101], with a harmonic mean of 0.73. Their density-of-states mass, with all bands and valleys, is 2.39 mₑ. At the edge's own wavevector, the next band lies 0.29 eV higher. Among the states within 0.1 eV of the edge, that vertical distance falls to about 0.09 eV.", "Holes, whose edge lies at a point near k = (0.5, 0.02, −0.5): 0.36 mₑ normal to the bc plane, 0.38 along b and 0.93 along c, with a harmonic mean of 0.46. Their density-of-states mass, with all bands and valleys, is 0.82 mₑ. At the edge's own wavevector, the next band lies 0.26 eV lower. Among the states within 0.1 eV of the edge, that vertical distance falls to about 0.14 eV.", "With a gap under 0.1 eV the masses are unsure, since a slight error in the levels could close it, or change a light mass greatly.", "The remaining notes are on the crystal's structure and ground state.", "Spin–orbit coupling takes the ground state's density of states at the Fermi level from 0.00 to 0.03 per eV per atom."]}, "run_times": {"this_property": ["r²SCAN+rVV10 single point with band energies, 6 runs (12 atoms, 72 k-points): from 12 s (bands at 52 k-points) to 28 s (bands at 320 k-points) on 16 vCPUs (AMD EPYC), summing to 2.2 min.", "r²SCAN+rVV10 single point with band energies (12 atoms, 72 k-points, bands at 2 k-points): 22 s on 4 vCPUs (AMD EPYC).", "BoltzTraP2, band interpolation and Boltzmann transport (12 atoms, 5 bands, 750 irreducible k-points): 26 s on 4 vCPUs (AMD EPYC).", "Together these used 38 vCPU-minutes."]}}